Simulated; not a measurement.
{"formula": "MgZn2Te3", "space_group": "Cc", "property": "point defect", "of": {"defect": "Mg vacancy"}, "method": {"name": "r²SCAN+rVV10 supercell at one k-point, searched from several starting structures in PBEsol, corrected for its size, and set against HSE06's band edges", "program": "VASP 6.6.1, with our DFT code for the band edges and the permittivity, and pydefect 0.10.1 for the correction", "known_error": "This sort of defect wasn't checked systematically, but donors' levels deeper than 0.1 eV were 0.4 eV from measured ones on average, and anion vacancies' 0.6 eV, and localised holes were up to 0.8 eV too deep; formation energies were 0.5 eV off for Schottky and Frenkel pairs, nearly all in halides, and a like calculation of neutral oxygen vacancies was 0.8 eV off."}, "notes": ["Charges from +4 to −2 were calculated, in a supercell of 48 atoms whose images lie 11.6 Å apart. There, at one mean-value k-point, away from Γ, VASP relaxed 38 defect structures with PBEsol, and then, with r²SCAN+rVV10, the best at each charge that the defect held. A relaxation stops, often at its first step in the second functional, once it is predicted to gain under 4 meV more in the first or 8 meV in the second, and that gain is counted. One that runs out of steps may have up to 50 meV left. The size correction (after Kumagai and Oba) uses a static permittivity of 9.2 to 9.3 by axis.", "At a charge of 0 or above, the vacancy's holes can bond the anions around it in many ways. So further starting structures brought those anions together, or moved one towards the empty site. The most promising new structures, if any, were also relaxed in r²SCAN+rVV10, and count where it finds them clearly lower. A still lower one isn't ruled out.", "The remaining notes are on the crystal's structure and ground state.", "The gap in r²SCAN+rVV10 is typically 20 to 30% too narrow, by our tests.", "With spin–orbit coupling a gap in r²SCAN+rVV10 is usually too narrow, so it needn't be nearer the real one than the gap without."], "caution": "Some of these results are doubtful; see the notes after them.", "values": {"host_band_gap_eV": 2.59, "stable_charges": [0, -1, -2], "further_charges_may_be_stable": true, "transition_levels": [{"charges": "0/-1", "above_valence_band_eV": null, "below_conduction_band_eV": null}, {"charges": "-1/-2", "above_valence_band_eV": 1.01, "below_conduction_band_eV": 1.58}], "formation_energy_with_fermi_level_at_valence_band_top_eV": {"0": null, "-1": 2.21, "-2": 3.22}, "formation_energy_with_fermi_level_in_mid_gap_eV": 0.64, "growth_for_these_energies": {"favours_the_defect": "most", "chemical_potentials_from_elements_at_0_K_eV": {"Mg": -1.97}, "in_equilibrium_with": ["the phases into which the crystal would decompose, in its place", "solid MgTe from the Materials Project", "solid MgTe₂ from the Materials Project"]}, "opposite_growth": {"chemical_potentials_from_elements_at_0_K_eV": {"Mg": -0.99}, "in_equilibrium_with": ["the phases into which the crystal would decompose, in its place", "elemental Zn", "solid MgTe from the Materials Project", "solid ZnTe from the Materials Project"], "adds_to_formation_energy_eV": 0.98}, "unpaired_electrons": {"-1": 1, "-2": 0}}, "structure": {"cell": {"a": 7.594, "b": 13.187, "c": 7.57, "beta": 109.24}, "sites": [["Mg", "4a", 0, 0.0854, 0], ["Zn", "4a", 0.0005, 0.2537, 0.4993], ["Zn", "4a", 0.0011, 0.417, -0.0005], ["Te", "4a", 0.3681, 0.4094, 0.1139], ["Te", "4a", 0.3702, 0.2424, 0.6284], ["Te", "4a", 0.3875, 0.082, 0.1295]], "relaxed_in": "r²SCAN+rVV10", "starting_structure": "a calculated one from the Alexandria database"}, "ground_state": {"method": "r²SCAN+rVV10", "program": "our DFT code", "energy_above_hull_meV_per_atom": 15, "magnetic_order": "none"}, "notes_on_the_results": {"notes": ["Aligned by the mean electrostatic potential, HSE06's valence-band top lies 0.27 eV below r²SCAN+rVV10's, and its conduction-band bottom 0.15 eV above r²SCAN+rVV10's, whose gap is 2.17 eV with the supercell's settings. These values leave out spin–orbit coupling, which narrows the ground state's gap by 0.25 eV. Unless it is said below, a deep level stays put while those edges move, so its depth changes by that edge's shift.", "The level (0/−1) isn't given: a further hole may well be held like the one before it, but this method can't show how deeply. At the level (−1/−2) the hole is localised on a single Te (one with 1 Mg and 2 Zn neighbours), though it is at the point of spreading. Its energy is taken from the orbital that it empties, in the distorted cell with that orbital filled, since r²SCAN would spread it out, and moves with the valence-band top from r²SCAN to HSE06. In our tests holes that spread this far over their neighbours came out 0.2 to 0.3 eV too deep in a cell of the usual size. It isn't known whether the defect can turn positive.", "At a charge of −2, its 4 nearest Te (at first 2.77 Å away) move about 0.25 Å inwards. At a charge of −1 the defect has the localised hole. 51% of its orbital is on one Te, with 7% on another Te nearby. The first Te's 2 bonds to Zn, of 2.59 Å, lengthen by 0.08 Å, and its bond to Mg, of 2.73 Å, lengthens by 0.08 Å. The Te moves 0.29 Å relative to those neighbours.", "These energies put the crystal 15 meV per atom above its competing phases of other formulas, which is within the functional's error, so it is taken as level with them, which narrows the chemical potentials' range or fixes them.", "The following capture's numbers are only for information, and aren't settled, since the carrier is loosely trapped, and in GaN such a one's emission came out 0.8 eV too low. At a charge of −1 the defect can capture an electron from the conduction-band bottom, which frees 1.58 eV. The atoms then move, by 4.6 amu^½ Å in mass-weighted distance, and give 0.34 eV to phonons, so the emission peaks at 1.24 eV. Of that relaxation, 0.09 eV is the correction for the cell's size, mostly for the ions' polarisation beyond it. The motion and its forces are only those within the cell. By the forces that set off that motion, the phonons' mean energy is 18 meV, and so the Huang–Rhys factor is 19. That makes the band 0.18 eV wide at half its height in the cold, and 0.32 eV at 300 K. The two states' parabolas cross 1.1 eV up, which is the classical barrier to capture without light. Any error in HSE06's gap passes into these energies.", "These further numbers aren't settled. States at a charge of +2 and 0 aren't counted, since this method can't put a further, loosely held hole on the same footing as the trapped first one. If they are counted, then by r²SCAN+rVV10's own states, at +4, +3, +2, +1, 0, −1 and −2, without the trapped one, (+2/0) lies 0.13 eV above the valence-band top, and (0/−1) lies 0.55 eV above the valence-band top. A carrier in a wide orbital is counted from its band edge there, and moves with it from r²SCAN to HSE06. The energy of so spread a hole depends on the cell. At its one k-point, the perfect crystal's highest filled level lies 0.08 eV below the valence-band top.", "These numbers aren't settled, and are only for information. With the Fermi level at the valence-band top, the formation energy came out at 2.13 eV or less at a charge of 0. A bound isn't a run's energy, but that of the next charge with a weakly bound carrier added.", "With the Fermi level at the valence-band top, the formation energy is 2.96 eV at a charge of +1. By these runs that charge is never stable, and in a larger cell the defect may not keep it.", "With the Fermi level less than 0.97 eV below the conduction-band bottom its energy is below zero, so it would form until it had pushed the Fermi level back.", "HSE06 often makes so wide a gap too narrow, by a few tenths of an eV or, in the widest, by over 2 eV, so levels may lie further from one edge or both than is given, and one just inside the true gap may be missed. The edges' error also passes into the formation energies of charged states, and of those with a shallow or localised carrier."]}, "run_times": {"this_property": ["Our DFT code, r²SCAN single point, 2 runs (12 atoms): 14 s (3×3×3 k-mesh) and 23 s (5×5×5 k-mesh) on 4 vCPUs.", "Our DFT code, r²SCAN single point with band energies, 3 runs (12 atoms): from 13 s (3×3×3 k-mesh, bands at 5 k-points) to 76 s (4×4×4 k-mesh, bands at 4 k-points) on 4 vCPUs, summing to 1.9 min.", "Our DFT code, HSE06 single point with band energies (12 atoms, 3×3×3 k-mesh, bands at 3 k-points): 2.2 min on 16 vCPUs (AMD EPYC).", "Our DFT code, r²SCAN DFPT Γ-point phonons, permittivity and Born charges with their ground state (12 atoms, 36 k-points, 6×6×6 k-mesh for the density and further k-points of its own for the field's response): 9 s on one H100 GPU.", "pydefect, finite-size charge corrections, 36 runs: 2 to 3 s each on 4 vCPUs, summing to 77 s.", "Its runs, timed or not, include those on the perfect crystal, and any on an element, but not those behind its hull of competing phases."]}}